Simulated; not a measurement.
{"formula": "Cu2AuGa", "space_group": "Pmmn", "property": "Mössbauer parameters", "of": {"nucleus": "197Au"}, "method": {"name": "r²SCAN", "program": "dft", "known_error": "Those of linear gold(I) were 11 to 38% too small, and those of square-planar gold(III) up to 1.9 mm/s off, most of all where the measured one is near zero."}, "notes": ["Spin–orbit coupling is left out, which can move the gradients at and beside Au. In our tests it moved some heavy elements' by next to nothing, and Bi's in Bi₂Se₃ by over half."], "values": {"sites": {"Au": {"isomer_shift_mm_per_s": null, "quadrupole_splitting_mm_per_s": -1.14, "Vzz_1e21_V_per_m2": -10.6, "asymmetry": 0.32, "Vzz_axis": "along c"}}}, "structure": {"origin_choice": 2, "cell": {"a": 4.28, "b": 5.405, "c": 4.773}, "sites": [["Cu", "4e", 0.25, 0.005, 0.1507], ["Au", "2a", 0.25, 0.25, 0.6498], ["Ga", "2b", 0.25, 0.75, 0.6928]], "relaxed_in": "r²SCAN", "starting_structure": "a calculated one from the Open Quantum Materials Database"}, "ground_state": {"method": "r²SCAN", "program": "dft", "energy_above_hull_meV_per_atom": 6, "magnetic_order": "none"}, "notes_on_the_results": {"notes": ["The parameters are for atoms at rest. Velocities are for the γ ray of 77.3 keV. The splitting has the sign of eQVzz, for the ground level's tabulated quadrupole moment Q of +547 mb (Stone, IAEA, INDC(NDS)-0833, 2021).", "At Au the isomer shift comes out as +2.40 mm/s.", "By Löwdin's projections in the DFT code, Au's d orbitals hold 9.65 electrons, and dxy + dx²−y² − (dxz + dyz)/2 − dz² is −0.02, with z along the axis of Vzz. These counts move charge from anions to cations, so they compare only between sites with like neighbours, and to about 0.03 electron. A positive imbalance makes Vzz more positive, but uneven p orbitals, which aren't counted, often outweigh it.", "The isomer shift is against a source in Pt, from the density at the nucleus by a straight line that is fitted to the measured shifts of 12 sites. It misses those by nearly a fifth of their range, so the shift isn't given as a value."]}, "run_times": {"this_property": ["r²SCAN single point with electric field gradients (8 atoms, 3,600 k-points): 69 s on 4 vCPUs (Intel Xeon).", "r²SCAN single point with electric field gradients on a coarser k-mesh as a check (8 atoms, 1,760 k-points): 15 s on 4 vCPUs (AMD EPYC).", "r²SCAN single point (8 atoms, 784 k-points): 38 s on 4 vCPUs (AMD EPYC).", "Together these used 8.1 vCPU-minutes."]}}